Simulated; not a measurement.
{"formula": "BaAu2GeTe2S2", "space_group": "C2", "property": "piezoelectric response", "method": {"name": "r²SCAN+rVV10, from the Berry phases and stresses of strained cells, the Born charges and the vibrations at Γ, at 0 K, with the response to a field in r²SCAN", "program": "dft", "known_error": "In our tests of r²SCAN on three crystals like wurtzite, d₃₃ was 2 to 20% from the measured one, and a soft crystal's coefficients, or those whose electrons' and atoms' parts largely cancel, can be much further off."}, "notes": ["The coefficients are the independent ones of one domain, in Voigt's notation, with x along a and y in the plane of a and b. e is for a held strain, and d for a free crystal. Both change sign in the inverted crystal.", "The values leave out spin–orbit coupling.", "The remaining notes are on the crystal's structure and ground state.", "Without spin–orbit coupling, a narrow gap in r²SCAN+rVV10 of a compound of Sb, Te, Hg or Tl can be too wide as well as too narrow."], "caution": "Some of these results are doubtful; see the notes after them.", "values": {"largest_longitudinal_e_C_per_m2": null, "largest_longitudinal_d_pC_per_N": null, "largest_shear_d_pC_per_N": null, "size_of_hydrostatic_d_pC_per_N": null, "largest_longitudinal_g_mV_m_per_N": null, "largest_thickness_coupling_k2_percent": null, "largest_shear_thickness_coupling_k2_percent": null, "largest_clamped_film_e31f_C_per_m2": null, "largest_harvesting_figure_GPa": null, "e_C_per_m2": null, "d_pC_per_N": null}, "structure": {"cell": {"a": 10.332, "b": 8.424, "c": 6.775, "beta": 127.82}, "sites": [["Ba", "2a", 0, 0, 0], ["Au", "2b", 0, 0.3296, 0.5], ["Au", "2b", 0, 0.6792, 0.5], ["Ge", "2a", 0, 0.4719, 0], ["Te", "4c", 0.1936, 0.6567, 0.3802], ["S", "4c", 0.1536, 0.3227, 0.9394]], "relaxed_in": "r²SCAN+rVV10", "starting_structure": "a calculated one from the Open Quantum Materials Database"}, "ground_state": {"method": "r²SCAN+rVV10", "program": "dft", "energy_above_hull_meV_per_atom": 119, "magnetic_order": "none"}, "notes_on_the_results": {"notes": ["No reliable coefficients were found. With the atoms free, the lowest eigenvalue of the elastic constants, which counts a shear's constant twice, is −3.0 GPa. That rests on the vibration at 13 cm⁻¹, a small error in which would change it greatly, so the calculation can't tell whether the crystal is mechanically stable. The lowest eigenvalue belongs to a strain in the proportions ε₄ = 1, ε₆ = 0.6, with x along a and y in the plane of a and b. What the strained cells gave in r²SCAN+rVV10 follows. Those numbers are for a cell that is held in this shape, and don't count as results. Elastic constants, with the atoms free and no field: C₁₁ = 46.0, C₁₂ = 21.1, C₁₃ = 25.5, C₂₂ = 41.5, C₂₃ = 20.2, C₃₃ = 64.1, C₄₄ = 0.6, C₅₅ = 12.9, C₆₆ = 5.5, C₁₅ = −16.2, C₂₅ = 2.0, C₃₅ = −4.8 and C₄₆ = −3.8 GPa. Piezoelectric stress coefficients, with x along a and y in the plane of a and b: e₁₄ = −1.19, e₁₆ = 0.43, e₂₁ = 0.16, e₂₂ = −0.02, e₂₃ = 0.06, e₂₅ = 0.05, e₃₄ = 0.21 and e₃₆ = 0.16 C/m².", "The lowest vibration at Γ, at 13 cm⁻¹, is too near zero to tell whether the crystal would distort."]}, "run_times": {"this_property": ["r²SCAN+rVV10 finite-difference Γ-point phonons with their ground state, 2 runs (8 atoms): 3.6 min (100 k-points) and 7.3 min (360 k-points) on 16 vCPUs (Intel Xeon).", "r²SCAN DFPT permittivity and Born charges with their ground state (8 atoms, 100 k-points, further k-points of its own for the field's response): 55 s on 16 vCPUs (Intel Xeon).", "r²SCAN+rVV10 single point with Berry-phase polarisation, 9 runs (8 atoms, 7×7×7 k-mesh): 17 to 44 s each on 16 vCPUs (Intel Xeon), summing to 4.3 min.", "Together these used 4.3 vCPU-hours."]}}